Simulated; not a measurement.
{"formula": "BaZnOSe", "space_group": "Cmcm", "property": "band gap under pressure", "method": {"name": "r²SCAN, from cells of slightly less and more volume with the shape and atoms relaxed, at 0 K", "program": "dft", "known_error": "In our tests of r²SCAN on nine mostly stiff crystals without moments, the gap's dE/d ln V was on average 1.0 eV from the measured one and its dE/dP 7 meV per GPa, though a soft crystal's error per GPa can be many times that."}, "notes": ["The remaining notes are on the crystal's structure and ground state.", "The gap of an oxide of Zn, Cd, In or tetravalent Sn in r²SCAN is often half the real one."], "caution": "Some of these results are doubtful; see the notes after them.", "values": {"gap_slope_with_pressure_meV_per_GPa": null, "gap_slope_with_log_volume_eV": null, "least_direct_gap_slope_with_log_volume_eV": -2.83, "hydrostatic_bulk_modulus_GPa": 58.3}, "structure": {"cell": {"a": 4.082, "b": 13.255, "c": 6.187}, "sites": [["Ba", "4c", 0, 0.3977, 0.25], ["Zn", "4c", 0, 0.0932, 0.25], ["O", "4a", 0, 0, 0], ["Se", "4c", 0, 0.6934, 0.25]], "relaxed_in": "r²SCAN", "starting_structure": "a calculated one from the Open Quantum Materials Database"}, "ground_state": {"method": "r²SCAN", "program": "dft", "energy_above_hull_meV_per_atom": 25, "band_gap_eV": 2.41, "magnetic_order": "none"}, "notes_on_the_results": {"notes": ["With 2% less and more volume (steps of 0.02 in ln V), and the shape and atoms relaxed, the pressure changes by +1.22 and −1.11 GPa, which is a bulk modulus of 58.3 GPa. Each 1% of volume changes a by 0.26%, b by 0.44% and c by 0.29%.", "The r²SCAN gap changes by +6 meV when squeezed and by −55 meV when stretched. Those make no single slope, as the bottom of the conduction bands moves to another k-point when squeezed. The squeezed side alone gives a dE/d ln V of −0.31 eV and the stretched side −2.75, and neither counts as a result.", "The least direct gap changes by +58 meV when squeezed and by −55 meV when stretched, so its dE/d ln V is −2.83 eV and its dE/dP is 48.5 meV per GPa."]}, "run_times": {"this_property": ["r²SCAN relaxation in a fixed cell, 6 runs (8 atoms, 216 k-points): from 8 s (1 step) to 17 s (5 steps) on 16 vCPUs (AMD EPYC), summing to 74 s.", "r²SCAN single point with band energies, 3 runs (8 atoms, bands at 49 k-points): from 13 s (48 k-points) to 14 s (72 k-points) on 4 vCPUs (AMD EPYC), summing to 41 s.", "Together these used 22 vCPU-minutes."]}}